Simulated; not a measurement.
{"formula": "NpHfN2Te", "space_group": "P2_1/m", "property": "electric field gradients and quadrupole couplings", "method": {"name": "r²SCAN", "program": "dft", "known_error": "In our tests on 74 crystals, none a known magnet or with a U, 83 quadrupole couplings lay typically 10% from the measured ones, but small ones can be far off, and in four salts with nearly degenerate d orbitals Fe's Mössbauer splittings were mostly 1.6 to 3 times too large."}, "notes": ["The gradients are for atoms at rest. Vzz is the tensor's principal value of largest size. A coupling is the size of eQVzz/h, for the isotope's tabulated quadrupole moment Q (Stone, IAEA, INDC(NDS)-0833, 2021). A site's number counts its element's sites in the structure's order.", "Spin–orbit coupling is left out, which can move the gradients at and beside Np, Hf and Te. In our tests it moved some heavy elements' by next to nothing, and Bi's in Bi₂Se₃ by over half.", "The gradients are those of the magnetic state, whose order, uneven filling of the orbitals or slight distortion can give a site a gradient or an asymmetry that the structure's symmetry forbids. Where it makes a site's atoms differ, the largest is given. An NQR line leaves out the hyperfine field of that order, which would split it.", "The remaining notes are on the crystal's structure and ground state.", "A partly filled 5f shell has several states in r²SCAN, and a calculation can end in one that is up to 0.1 eV per atom above the lowest, with another gap and another ranking of the magnetic orders.", "The ground state's moments on neptunium are the spins alone, without the orbital moments that spin–orbit coupling brings. The real moments on neptunium, and their order, may be quite different, or they may vanish.", "r²SCAN puts the filled 5f levels of neptunium too high and the empty ones too low, so the real gap may be much wider than r²SCAN's.", "r²SCAN can choose the wrong magnetic order, or give one to a crystal that really has none."], "caution": "The crystal's structure or ground state is in some doubt; see the notes after the results.", "values": {"sites": {"Np": {"Vzz_1e21_V_per_m2": null}, "Hf": {"Vzz_1e21_V_per_m2": 30.0, "asymmetry": 0.3, "isotope": "177Hf", "quadrupole_coupling_size_MHz": 2444, "highest_NQR_line_MHz": 519}, "N1": {"Vzz_1e21_V_per_m2": 0.79, "asymmetry": 0.63, "Vzz_axis": "at 56° to its shortest bond (to Hf)", "isotope": "14N", "quadrupole_coupling_size_MHz": 0.392, "highest_NQR_line_MHz": 0.356}, "N2": {"Vzz_1e21_V_per_m2": -0.75, "asymmetry": 0.55, "Vzz_axis": "towards a neighbouring Hf", "isotope": "14N", "quadrupole_coupling_size_MHz": 0.369, "highest_NQR_line_MHz": 0.327}, "Te": {"Vzz_1e21_V_per_m2": -5.79, "asymmetry": 0.56}}}, "structure": {"cell": {"a": 6.811, "b": 4.025, "c": 7.537, "beta": 109.03}, "sites": [["Np", "2e", 0.1746, 0.25, 0.4296], ["Hf", "2e", 0.1354, 0.25, 0.9149], ["N", "2e", 0.9762, 0.25, 0.62], ["N", "2e", 0.9854, 0.25, 0.1158], ["Te", "2e", 0.5364, 0.25, 0.2339]], "relaxed_in": "r²SCAN", "starting_structure": "a calculated one from the Alexandria database"}, "ground_state": {"method": "r²SCAN", "program": "dft", "energy_above_hull_meV_per_atom": 30, "magnetic_order": "antiferromagnetic"}, "notes_on_the_results": {"notes": ["In 10²¹ V/m², Vzz comes out as +28.2 (asymmetry 0.18) at Np. That isn't given as a value, since the f shell may be partly filled, and this calculation can't be relied on for which of its orbitals are filled.", "By Löwdin's projections, N1's p orbital along the axis of Vzz holds 1.35 electrons, and the two across it 1.34 each on average; N2's p orbital along the axis of Vzz holds 1.41 electrons, and the two across it 1.39 each on average. These counts move charge from anions to cations, so they compare only between sites with like neighbours, and to about 0.03 electron. In our tests an imbalance of under 0.2 electron followed the gradient poorly.", "The remaining notes are on the crystal's structure and ground state.", "In its magnetic order, a distortion strains the crystal by up to 0.4%, which is averaged out in the structure that is given.", "The ground state's band edges weren't searched for again with spin–orbit coupling, so its gap with that may be too wide."]}, "run_times": {"this_property": ["r²SCAN single point with electric field gradients (20 atoms, 120 k-points, spin-polarised): 2.3 min on 16 vCPUs (Intel Xeon).", "r²SCAN single point (20 atoms, 120 k-points, spin-polarised): 2.8 min on 16 vCPUs (Intel Xeon).", "Together these used 82 vCPU-minutes."]}}